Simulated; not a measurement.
{"formula": "ZnGaAlTe2Se2", "space_group": "P1", "property": "large polarons", "method": {"name": "r²SCAN+rVV10, by Fröhlich's model and Feynman's solution of it, from the band masses, the Born charges and the vibrations at Γ, with the response to a field in r²SCAN", "program": "dft", "known_error": "In our tests on six simple semiconductors and halides, the electrons' coupling lay within 20% of the value that follows from measurements in five (listed by Devreese, arXiv:cond-mat/0004497) and was half of it in CuCl (whose measured phonon we took from memory), and holes, edges of d or f bands and compounds of Pb, Bi or Po weren't tested."}, "notes": ["Spin–orbit coupling is left out. Where an edge is made of the levels of Te or Se, other than s levels, it can change that carrier's mass severalfold, and the other values change with the mass.", "Masses are in electron masses, at the polar phonons' energy from each band edge, and α is the Fröhlich coupling. The model leaves out short-range forces, which can trap a carrier whatever its α.", "Here k is in the reciprocal vectors of the cell that is given.", "The remaining notes are on the crystal's structure and ground state.", "The gap in r²SCAN+rVV10 is typically 20 to 30% too narrow, by our tests.", "With spin–orbit coupling a gap in r²SCAN+rVV10 is usually too narrow, so it needn't be nearer the real one than the gap without."], "structure": {"cell": {"a": 5.723, "b": 5.797, "c": 6.937, "alpha": 113.61, "beta": 113.95, "gamma": 90.07}, "sites": [["Zn", "1a", 0, 0, 0], ["Ga", "1a", 0.2709, 0.7668, 0.4972], ["Al", "1a", 0.4984, 0.5383, 0.9952], ["Te", "1a", 0.1018, 0.1502, 0.7266], ["Te", "1a", 0.8674, 0.3909, 0.2687], ["Se", "1a", 0.3927, 0.8989, 0.2526], ["Se", "1a", 0.6297, 0.6305, 0.741]], "relaxed_in": "r²SCAN+rVV10", "starting_structure": "a calculated one from the Open Quantum Materials Database"}, "values": {"electron_frohlich_coupling": 0.547, "electron_polaron_binding_meV": 16, "electron_polaron_mass_m_e": 0.5, "hole_frohlich_coupling": 0.689, "hole_polaron_binding_meV": 21, "hole_polaron_mass_m_e": 0.54, "mean_longitudinal_polar_phonon_meV": 30}, "ground_state": {"method": "r²SCAN+rVV10", "program": "dft", "energy_above_hull_meV_per_atom": 45, "magnetic_order": "none"}, "notes_on_the_results": {"notes": ["ε∞ is 7.26 and ε₀ is 9.93, and 1/ε∞ − 1/ε₀, as a mean over directions, is 0.0371. The longitudinal polar modes that screen most lie between 14 and 45 meV. One mean stands for them only roughly.", "Electrons, at the zone-boundary point k = (0, 0, 0.5): the conductivity mass is 0.46, and α uses ⟨√m⟩² = 0.46. Summed over the polar modes, α is 0.55, and with a mean phonon of 30 meV the length √(ħ/2mω) is 16.7 Å. The polaron is bound by 16.5 meV, and its mass is 0.50.", "Holes, at Γ: the conductivity mass is 0.44, and α uses ⟨√m⟩² = 0.69. Summed over the polar modes, α is 0.69, and with a mean phonon of 30 meV the length √(ħ/2mω) is 13.6 Å. The polaron is bound by 20.6 meV, and its mass is 0.54. With the band's anisotropy, the coupling adds to the polaron's mass, to first order, as α = 1.13 would in a round band. By direction and band, the masses run from about 0.13 to 12 or more, so one mass stands for them only roughly.", "Each band within 0.12 eV of an edge is calculated out to 0.4 Å⁻¹ from it, and interpolated smoothly between the calculated directions. The conductivity mass is from the carriers' mean squared speed in those bands, by Boltzmann's weights. Their kT is set to two fifths of the phonons' energy, so that a parabolic band's current would be carried at that energy.", "For the coupling and the range of masses, a band is taken as a parabola in each direction, which understates α and the polaron's mass where it flattens further out. Where it doesn't reach the phonons' energy, the parabola is fitted where it comes nearest to that, and is rough. In the coupling, a split-off band counts by its Boltzmann factor at 300 K, or is left out if it's over 0.04 eV away and flat in some direction. A polaron's mass is the conductivity mass times the factor that Feynman's whole solution gives for the ellipsoid that best fits its band."]}, "run_times": {"this_property": ["r²SCAN+rVV10 finite-difference Γ-point phonons with their ground state (7 atoms, 96 k-points): 3.1 min on 16 vCPUs (Intel Xeon).", "r²SCAN DFPT permittivity and Born charges with their ground state (7 atoms, 96 k-points, further k-points of its own for the field's response): 99 s on 16 vCPUs (Intel Xeon).", "r²SCAN+rVV10 single point with band energies, 2 runs (7 atoms, 4×4×4 k-mesh, bands at 189 k-points): 8 to 12 s each on 16 vCPUs.", "r²SCAN+rVV10 single point with band energies, 5 runs (7 atoms, 4×4×4 k-mesh): from 17 s (bands at 15 k-points) to 26 s (bands at 30 k-points) on 4 vCPUs, summing to 1.8 min.", "r²SCAN+rVV10 single point with band energies, 7 runs (7 atoms, 4×4×4 k-mesh): from 11 s (bands at 15 k-points) to 48 s (bands at 190 k-points) on 4 vCPUs (Intel Xeon), summing to 2.9 min.", "Together these used 1.7 vCPU-hours."]}}